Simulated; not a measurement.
{"formula": "ZnAl2O4", "space_group": "Fd-3m", "property": "point defect", "of": {"defect": "F on O's site"}, "method": {"name": "HSE06 supercell at one k-point, with the atoms relaxed from where r²SCAN left them after a search in PBEsol, and corrected for its size, with r²SCAN's changes of energy in a larger supercell of 182 atoms", "program": "VASP 6.6.1, with our DFT code for the band gap and the permittivities, and pydefect 0.10.1 for the correction", "known_error": "Twenty donors' levels were 0.13 eV from measured ones on average, but the eight deeper than 0.1 eV were 0.3 off and the worst 1.2; those tests had no larger supercell and no relaxation in the hybrid."}, "notes": ["Charges from +1 to −1 were calculated, in a supercell of 84 atoms whose images lie 9.9 Å apart. There, at one mean-value k-point, away from Γ, VASP relaxed twelve defect structures with PBEsol, and then, with r²SCAN, the best at each charge that the defect held. A relaxation stops, often at its first step in the second functional, once it is predicted to gain under 4 meV more in the first or 8 meV in the second, and that gain is counted. One that runs out of steps may have up to 50 meV left. The size correction (after Kumagai and Oba) uses a static permittivity of 8.6.", "Only the nearest neighbours are listed, so longer bonds may be left out.", "The remaining notes are on the crystal's structure and ground state.", "The gap in r²SCAN is typically 20 to 30% too narrow, by our tests."], "caution": "Some of these results are doubtful; see the notes after them.", "values": {"host_band_gap_eV": 5.99, "stable_charges": [1, 0], "further_charges_may_be_stable": true, "transition_levels": [{"charges": "+1/0", "above_valence_band_eV": 5.92, "below_conduction_band_eV": 0.07, "kind": "shallow donor"}]}, "structure": {"origin_choice": 2, "cell": {"a": 8.079}, "sites": [["Zn", "8a", 0.125, 0.125, 0.125], ["Al", "16d", 0.5, 0.5, 0.5], ["O", "32e", 0.2641, 0.2641, 0.2641]], "relaxed_in": "r²SCAN", "starting_structure": "a measured one from the Crystallography Open Database"}, "ground_state": {"method": "r²SCAN", "program": "our DFT code", "energy_above_hull_meV_per_atom": 0, "magnetic_order": "none"}, "notes_on_the_results": {"notes": ["VASP then relaxed the perfect cell and three of the defect's structures in HSE06, on the same lattice. The perfect cell's atoms hardly moved. The valence-band top is the perfect cell's highest level, moved by r²SCAN's step from its k-point to the true top, and the gap of 6.0 eV is HSE06's by our DFT code.", "With r²SCAN, VASP also relaxed the states that are stable or nearly so in a larger supercell, of 182 atoms whose images lie 12.8 Å apart, and corrected them likewise. That changed their energies by −0.01 eV at +1 and −0.01 eV at 0. HSE06 wasn't run in that cell, and its energies at those charges are given the same changes.", "As the Fermi level rises through the gap, the defect's charge goes from +1 to 0. (+1/0) is shallow: no deeper state of its electron was found, and a hydrogen-like model with a calculated band mass of 0.37 free-electron masses binds it by roughly 0.069 eV. No negative state was found to be stable in the gap (but no starting structure put a second electron into the first one's distortion).", "Counting from the valence-band top, the study from r²SCAN's energies, in the same gap, has (+1/0) at 5.76 eV. That study's energy at a charge of 0 isn't plain r²SCAN's, whose self-interaction tends to spread a carrier. The trapped electron's energy is taken from its orbital, as calculated in the same structure without that carrier. Not all of that study's levels are settled.", "At a charge of +1, it has 3 Al at 2.05 to 2.08 Å and 1 Zn at 2.14 Å, where O had 3 Al at 1.91 Å and 1 Zn at 1.95 Å.", "At a charge of −1 it can rearrange, but the best such structure that was found misses being stable by 0.73 eV where it comes nearest: it has 2 Al at 1.83 to 1.85 Å and 1 Zn at 2.07 Å, where O had 3 Al at 1.91 Å and 1 Zn at 1.95 Å (of which 1 Al is now 2.80 Å away), and lies 1.0 Å off the site.", "In HSE06 some of the charge is in a band at a charge of 0, so that state is left out.", "The defect's own relaxation in HSE06 gained 0.00 eV at +1 and 0.02 eV at −1.", "At a charge of −1 the extra electrons spread widely from each of the search's usual starting structures that settled in PBEsol, whose conduction band lies too low. So four distorted starting structures were relaxed again at a k-point where that band lies 0.92 eV higher. The lowest structure that kept those electrons localised was relaxed in r²SCAN at the usual k-point, and kept them there too.", "These further numbers aren't settled. A state at a charge of 0 isn't counted, since some of the charge is in a band. If it is counted, then by HSE06's own states, at +1, 0 and −1, (+1/0) lies 0.26 eV inside the conduction band. The energy of so spread an electron depends on the cell. At its one k-point, the perfect crystal's lowest empty level lies 0.79 eV above the conduction-band bottom, and the electron gains up to 0.17 eV by exchange with itself.", "A shallow level's depth isn't the hybrid's own, since the model takes its mass and permittivity from the study in r²SCAN. HSE06 often makes so wide a gap too narrow, by a few tenths of an eV or, in the widest, by over 2 eV, so levels may lie further from one edge or both than is given, and one just inside the true gap may be missed."]}, "run_times": {"this_property": ["Our DFT code, r²SCAN single point (14 atoms, 4×4×4 k-mesh): 7 s on 4 vCPUs (Intel Xeon Platinum 8488C).", "Our DFT code, HSE06 single point (14 atoms, 4×4×4 k-mesh): 12 s on 16 vCPUs (AMD EPYC).", "Our DFT code, r²SCAN single point with band energies (14 atoms, 5×5×5 k-mesh, bands at 4 k-points): 7 s on 4 vCPUs (AMD EPYC).", "Our DFT code, r²SCAN DFPT Γ-point phonons, permittivity and Born charges with their ground state (14 atoms, 4×4×4 k-mesh, further k-points of its own for the field's response): 27 s on 4 vCPUs (Intel Xeon 6975P-C).", "pydefect, finite-size charge corrections, 19 runs: 2 to 3 s each on 4 vCPUs, summing to 41 s.", "Its runs, timed or not, include those on the perfect crystal, and the semilocal search for the defect's structures."]}}